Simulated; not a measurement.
{"formula": "Co2PuI8", "space_group": "P-1", "property": "orbital make-up of the electronic states", "method": {"name": "r²SCAN+U+rVV10 (U = 2.3 eV on Co), with Löwdin's projections of the states", "program": "our DFT code", "known_error": "In our tests on eleven compounds of Cr to Ni, VASP's U, which acts on other orbitals than our DFT code's, gave the d states 1 to 9 points more of the valence edge, in one made the lowest empty state another band's, and moved the d states' centre up by up to 0.4 eV and the anion's p down by up to 0.6 in the five where those were compared, while another choice of orbitals often changes a share by 10 to 60% of itself."}, "notes": ["Our DFT code projects the states on free atoms' orbitals, made orthogonal by Löwdin's method, and our own script averages over energy, so counts and shares are approximate.", "A shell's centre is the mean energy of the middle 80% of its filled states, over all its element's atoms, and its marks are the means around their 10% and 90% points. Its count includes its share of the bonds, so a formally empty shell has one too.", "Energies are from the Fermi level, and states are counted down to −12 eV, or −17 for Pu 6d and I 5p. A shell may have gaps between its marks, so its centre is a mean and needn't be a level. Weight in a distant band can pull a mark far out, and the centre too.", "The U lowers the filled states of the shell that it acts on and raises the empty ones, so these figures depend on its size.", "In reality the 5f states of Pu are much changed by spin–orbit coupling and by correlation, which are left out, so their figures are only a rough guide.", "Densities of states are of both spins, and are converged to about 5%, except beside narrow peaks and in dips. Those at the Fermi level are averaged over about 0.1 eV, so beside a steep edge they take in its tail.", "The rest of the states lies in shells that aren't named, such as most elements' outer s, or in no orbital, as between the atoms. Most metals' empty p shells aren't projected on, so their neighbours' counts and shares take in part of that weight.", "The d shell of Pu is wide enough to take in part of the neighbours' states, so its weight in the filled states and at the Fermi level can be too high.", "These states are calculated without spin–orbit coupling, which would split I 5p.", "The remaining notes are on the crystal's structure and ground state.", "A partly filled 5f shell has several states in r²SCAN, and a calculation can end in one that is up to 0.1 eV per atom above the lowest, with another gap and another ranking of the magnetic orders. An order of the 5f electrons can distort a crystal far more here than it really does: in our tests it strained a cubic one by 3.5%.", "r²SCAN puts the filled 5f levels of plutonium too high and the empty ones too low, which can close a gap, and then makes its magnetic order unreliable.", "r²SCAN+U+rVV10 can choose the wrong magnetic order, or give one to a crystal that really has none."], "caution": "The crystal's structure or ground state is in some doubt; see the notes after the results.", "values": {"filled_shells": {"Co 3d": {"electrons_per_atom": 7.3, "centre_eV": -4.11, "lower_mark_eV": -5.4, "upper_mark_eV": -1.7}, "Pu 6d": {"electrons_per_atom": 2.3, "centre_eV": null, "lower_mark_eV": null, "upper_mark_eV": -1.5}, "Pu 5f": {"electrons_per_atom": 5.2, "centre_eV": -1.55, "lower_mark_eV": -2.3, "upper_mark_eV": -0.6}, "I 5p": {"electrons_per_atom": 5.3, "centre_eV": -1.93, "lower_mark_eV": -3.6, "upper_mark_eV": -0.5}}, "states_at_the_fermi_level_per_eV_per_atom": 0.57, "mean_states_per_eV_per_atom_in_ranges_from_the_fermi_level": {"−1.5 to 0 eV": 1.22, "−0.3 to 0 eV": 0.65, "0 to 0.3 eV": 0.3, "0 to 1.5 eV": 0.18}, "shares_at_the_fermi_level_percent": {"I 5p": 53, "Pu 5f": 45, "Co 3d": 1, "the rest": 1}, "states_at_the_fermi_level_per_eV_per_atom_of_its_element": {"Co 3d": 0.039, "Pu 6d": 0.018, "Pu 5f": 2.8, "I 5p": 0.41}}, "structure": {"cell": {"a": 6.911, "b": 7.3, "c": 8.518, "alpha": 89.6, "beta": 88.89, "gamma": 88.81}, "sites": [["Co", "2i", 0.3755, 0.1682, 0.2552], ["Pu", "1a", 0, 0, 0], ["I", "2i", 0.245, 0.8268, 0.7374], ["I", "2i", 0.2462, 0.8309, 0.2539], ["I", "2i", 0.2574, 0.3307, 0.9946], ["I", "2i", 0.2582, 0.3395, 0.4959]], "relaxed_in": "r²SCAN+U+rVV10 (U = 2.3 eV on Co)", "starting_structure": "a calculated one from the Alexandria database"}, "ground_state": {"method": "r²SCAN+U+rVV10", "program": "our DFT code", "energy_above_hull_meV_per_atom": 72, "magnetic_order": "ferromagnetic", "kind_of_order_is_decided_in_this_method": false}, "notes_on_the_results": {"notes": ["Part of Pu 6d lies far down, among the s bands, which pull its lower mark down to −12.4 eV, and can pull its centre too, which comes out at −4.30 eV, so neither is given as a value.", "Within 1.5 eV of the Fermi level the density of states, per eV and atom and averaged over about 0.1 eV, is highest (1.63) at −1.40 eV. Unaveraged, it is under 0.002, as in a gap or a very light band, from about +0.62 to +1.57 eV.", "The remaining notes are on the crystal's structure and ground state.", "The crystal's relaxation moved far from the starting structure.", "The crystal's relaxation began in space group C2/m with 11 atoms in the primitive cell, and didn't keep that symmetry.", "The ground state's moments on plutonium are the spins alone, without the orbital moments that spin–orbit coupling brings. The real moments on plutonium, and their order, may be quite different, or they may vanish.", "The magnetic order is undecided, since no other order was obtained on this structure.", "The electrons with a U may settle in several states, and this is the lowest that a search found in this cell.", "The crystal comes out as a metal with its U, which suits insulators: a U favours moments, and an order of charges or orbitals that would open a gap can be missed."]}, "run_times": {"this_property": ["Our DFT code, r²SCAN+U+rVV10 single point with density of states (11 atoms, 100 k-points, 720-point k-mesh for the density of states, spin-polarised): 8.8 min on 16 vCPUs (Intel Xeon)."]}}